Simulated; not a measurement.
{"formula": "SrBiRhO6", "space_group": "P-31c", "property": "plasma frequency and Fermi velocity", "method": {"name": "r²SCAN", "program": "The DFT code and BoltzTraP2 26.3.1", "known_error": "In our tests on 28 metals, its plasma frequencies missed the measured ones by 13% in the median and were mostly too high, most of all in the magnets Fe and FeSn, at 1.7 and 2.6 times the measured."}, "notes": ["BoltzTraP2 interpolated the bands from 4472 irreducible k-points. The sums over the Fermi surface are at 300 K, without spin–orbit coupling, averaged over magnetic domains. The plasma frequency is Drude's, unscreened. All electrons are taken to have one mean free path λ, which isn't calculated. Correlations that make electrons heavier are left out.", "These are the figures of the magnetic order that is given, and can change much with that order.", "The remaining notes are on the crystal's structure and ground state.", "Without a U, r²SCAN can turn an insulating oxide or halide with moments into a metal.", "The magnetic orders were compared without spin–orbit coupling, which is strong on Rh, and can change which is lowest.", "r²SCAN can give a metal moments that are too large, or that the real one lacks, and can choose the wrong order."], "caution": "Some of these results are doubtful; see the notes after them.", "values": {"plasma_frequency_eV": 1.12, "rms_fermi_velocity_1e5_m_per_s": 1.6, "resistivity_times_mean_free_path_1e-16_ohm_m2": 73.4, "lowest_plasma_frequency_eV": 0.03, "highest_plasma_frequency_eV": 1.37, "resistivity_times_mean_free_path_along_best_axis_1e-16_ohm_m2": 49.0, "resistivity_times_mean_free_path_along_worst_axis_1e-16_ohm_m2": null}, "structure": {"cell": {"a": 5.396, "c": 10.642}, "sites": [["Sr", "2b", 0, 0, 0], ["Bi", "2c", "1/3", "2/3", 0.25], ["Rh", "2d", "2/3", "1/3", 0.25], ["O", "12i", 0.0254, 0.3832, 0.6458]], "relaxed_in": "r²SCAN", "starting_structure": "a calculated one from the Alexandria database"}, "ground_state": {"method": "r²SCAN", "program": "dft", "energy_above_hull_meV_per_atom": 79, "magnetic_order": "antiferromagnetic", "kind_of_order_is_decided_in_this_method": false}, "notes_on_the_results": {"notes": ["The plasma frequency is 1.37 eV in the ab plane and 0.03 along c, with a root mean square of 1.12. On their own k-mesh, these sums have 0.28 states per eV and atom at the Fermi level.", "The resistivity times λ is 49.0 × 10⁻¹⁶ Ω m² in the ab plane and 63000 along c, with a harmonic mean of 73.4. A product of over 999 isn't given as a value, since it is only rough, and the k-mesh's noise can make it far too low.", "A plasma frequency under 0.2 eV may be mostly the k-mesh's noise.", "In this method it has few carriers, whose number rests on a slight overlap of the bands, so these figures are only rough.", "The remaining notes are on the crystal's structure and ground state.", "The magnetic order is undecided, since the lowest states are too close to rank with confidence.", "A distortion to a lower symmetry strains the crystal by up to 0.2%, which is averaged out in the structure that is given."]}, "run_times": {"this_property": ["r²SCAN single point with band energies, 17 runs (18 atoms, 384 k-points, spin-polarised): from 79 s (bands at 84 k-points) to 3.9 min (bands at 552 k-points) on 16 vCPUs (AMD EPYC), summing to 44 min.", "BoltzTraP2, band interpolation and Boltzmann transport, 4 runs (18 atoms, 6 bands): from 4 s (621 irreducible k-points) to 11 s (1,657 irreducible k-points) on 4 vCPUs, summing to 25 s.", "BoltzTraP2, band interpolation and Boltzmann transport (18 atoms, 6 bands, 4,472 irreducible k-points): 45 s on 32 vCPUs (Intel Xeon).", "Together these used 12 vCPU-hours."]}}